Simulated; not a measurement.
{"formula": "Na2Al2ZrS6", "space_group": "C2/m", "property": "relaxed structure and formation energy", "method": {"name": "r²SCAN", "program": "dft", "known_error": "On compounds other than oxides and halides in our tests, it missed measured formation enthalpies by 0.06 eV per atom and volumes by 1.6% on average. Its competing phases and elements may have used any of our builds. Put on one zero, their energies agreed within 0.13 meV per atom in nine of ten, but about one magnetic run in fifty ended in another state."}, "notes": ["A learned potential took the relaxation's first steps, and DFT finished it. No distortion of lower symmetry was looked for, except any that an order of spins or orbitals brings, so the crystal may be unstable against one.", "The hull is built from a list of measured and predicted phases of these elements, in the same method. Most of those were relaxed by a learned potential and then loosely by DFT, which in a few left the potential's cell as it was.", "In our tests the cohesive energies of 22 transition metals missed by 0.4 eV per atom on average, and a compound carries its elements' errors in proportion.", "A label such as S1 counts that element's sites, in the structure's order.", "The formation energy is relative to bcc Na, fcc Al, ω-Zr (lower in r²SCAN than its usual form) and orthorhombic S₈.", "Our list of phases has no other structure of this formula, so none was compared.", "The gap in r²SCAN is typically 20 to 30% too narrow, by our tests."], "structure": {"cell": {"a": 6.206, "b": 10.773, "c": 7.014, "beta": 106.95}, "sites": [["Na", "4g", 0, 0.1634, 0], ["Al", "4h", 0, 0.332, 0.5], ["Zr", "2c", 0, 0, 0.5], ["S", "4i", 0.2834, 0, 0.2966], ["S", "8j", 0.2395, 0.1752, 0.7047]], "relaxed_in": "r²SCAN", "before_relaxation": {"source": "a calculated one from the Alexandria database", "space_group": "C2/m", "cell": {"a": 6.233, "b": 10.817, "c": 7.101, "beta": 106.87}, "sites": [["Na", "4g", 0, 0.1632, 0], ["Al", "4h", 0, 0.3319, 0.5], ["Zr", "2c", 0, 0, 0.5], ["S", "4i", 0.2846, 0, 0.2983], ["S", "8j", 0.2392, 0.1755, 0.7035]]}}, "values": {"formation_energy_eV_per_atom": -1.479, "energy_above_hull_meV_per_atom": 43, "cohesive_energy_eV_per_atom": 4.46, "band_gap_eV": 1.87, "gap_is_direct": false, "least_direct_gap_eV": 2.18, "density_g_per_cm3": 2.84, "volume_Å3_per_atom": 20.39, "magnetic_order": "none", "dimensions_of_bonding": 3, "is_polar": false, "nearest_neighbours_Å": {"Al–S": 2.43, "Zr–S": 2.57, "Na–S": 2.82}, "neighbours": {"Na": "6 S (2 at 2.82, 2 at 2.88 and 2 at 2.90 Å) [NaS₆ octahedron, angles 75 to 105°]", "Al": "6 S (2 at 2.43, 2 at 2.45 and 2 at 2.46 Å) [AlS₆ octahedron, angles 85 to 92°]", "Zr": "6 S at 2.57 Å [ZrS₆ octahedron, angles 85 to 95°]", "S1": "2 Al at 2.45 Å, 1 Zr at 2.57 Å and 2 Na at 2.90 Å", "S2": "2 Al at 2.43 and 2.46 Å, 1 Zr at 2.57 Å and 2 Na at 2.82 and 2.88 Å"}, "shortest_distances_of_other_pairs_Å": {"Na–Na": 3.52, "Al–Al": 3.57, "Al–Zr": 3.58, "Na–Zr": 3.92, "Na–Al": 3.95}, "lowest_mixture_of_other_formulas": [{"formula": "NaAlS2", "space_group": "I-42d", "share_of_atoms": 0.727, "formation_energy_eV_per_atom": -1.421, "structure_is_from": "OQMD"}, {"formula": "ZrS2", "space_group": "P-3m1", "share_of_atoms": 0.273, "formation_energy_eV_per_atom": -1.793, "structure_is_from": "the Materials Project"}], "energy_above_that_mixture_meV_per_atom": 43}, "notes_on_the_results": {"notes": ["Through its 6 S, Na shares edges with 3 Na, 4 Al and 2 Zr, and corners with 4 Al and 2 Zr. Through its 6 S, Al shares edges with 4 Na, 3 Al and 3 Zr, and corners with 4 Na. Through its 6 S, Zr shares edges with 4 Na and 6 Al, and corners with 4 Na.", "No moments survive from a start with parallel spins.", "The band gap is indirect, from Γ to the zone-boundary point k = (0.5, 0.5, 0). The least direct gap lies at Γ. Here k is in the reciprocal axes of the conventional cell."]}, "run_times": {"relaxation_and_ground_state": ["The learned potential PET-MAD, first guess at the structure, which DFT may not use (11 atoms): 12 s on 4 vCPUs (AMD EPYC).", "r²SCAN single point, 2 runs (11 atoms): 15 s (45 k-points, spin-polarised) and 18 s (180 k-points) on 4 vCPUs (Intel Xeon).", "r²SCAN relaxation (11 atoms, 45 k-points, 4 steps): 15 s on 4 vCPUs (Intel Xeon).", "r²SCAN single point with band energies (11 atoms, 45 k-points, bands at 97 k-points): 12 s on 16 vCPUs (Intel Xeon).", "r²SCAN single point with band energies (11 atoms, 45 k-points, bands at 28 k-points): 12 s on 4 vCPUs (Intel Xeon).", "Together these used 8.0 vCPU-minutes."]}}